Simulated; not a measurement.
{"formula": "MgMnTe4", "space_group": "P2_1/c", "property": "altermagnetism and spin splitting", "method": {"name": "r²SCAN+rVV10", "program": "dft", "known_error": "Its classing of a given order agreed with a second analysis for all 137 antiferromagnets in our tests, and r²SCAN overstated the largest splitting by 40% in the one metal that we set against photoemission (Yang et al., arXiv:2405.12575)."}, "notes": ["These values belong to the calculated collinear order, which may well not be the real one, and another order would have others.", "In the calculated order, spins are opposed in all of the Mn–Mn pairs at 4.93 Å and in none at 6.98 Å. The real crystal's pattern can be another.", "The remaining notes are on the crystal's structure and ground state.", "Without a U, the gap in r²SCAN+rVV10 of a compound with moments on an open d shell can be several times too narrow.", "r²SCAN+rVV10 can choose the wrong magnetic order, or give one to a crystal that really has none."], "caution": "Some of these results are doubtful; see the notes after them.", "values": {"is_altermagnet": true, "largest_spin_moment_within_a_sphere_μB": 4.4, "wave_type": "d", "mean_splitting_in_the_top_1_eV_of_filled_states_eV": 0.051, "mean_splitting_in_the_bottom_1_eV_of_empty_states_eV": 0.075, "largest_splitting_in_those_filled_states_eV": 0.305, "is_clearly_below_other_sorts_of_order": false, "best_other_order_less_best_altermagnet_meV_per_magnetic_atom": 0.3}, "structure": {"cell": {"a": 6.989, "b": 6.975, "c": 6.969, "beta": 89.81}, "sites": [["Mg", "2a", 0, 0, 0], ["Mn", "2d", 0.5, 0, 0.5], ["Te", "4e", 0.1191, 0.1113, 0.3875], ["Te", "4e", 0.391, 0.6179, 0.3831]], "relaxed_in": "r²SCAN+rVV10", "starting_structure": "a calculated one from the Materials Project"}, "ground_state": {"method": "r²SCAN+rVV10", "program": "dft", "energy_above_hull_meV_per_atom": 6, "magnetic_order": "antiferromagnetic"}, "notes_on_the_results": {"notes": ["It is an altermagnet, of d-wave type. No translation or inversion takes one spin's atoms to the other's, but a twofold screw rotation does. So the two spins' bands are split, with a sign that changes across two surfaces through Γ. Of the orders that were searched, the best that isn't an altermagnet lies within 1 meV per Mn of it, which is too close to rank. That compares the best order of each sort on the structure and k-points of the search's rougher runs, and so leaves out what each gains by relaxing. An order that alternates from cell to cell is no altermagnet. For each of the 7 distinct ways to double the cell, the one that is most like this order was also run, with no atom moved from this order's own relaxed structure. The lowest of those, which alternates across the (100) planes, lies within 1 meV per Mn of it, which is too close to rank. The energy that is given for the best other order counts the lowest of the doubled cells too.", "The splittings leave out spin–orbit coupling, and are between each band and the same band of the other spin at its k-point. A mean splitting is over a mesh of 251 k-points that is skewed to keep off the planes where symmetry allows no splitting. The largest splitting found in the top 1 eV of the filled states is 0.31 eV, between −1.07 and −0.76 eV from the valence top, at a point near k = (0.12, 0.2, 0.38). Bands are paired in order of energy, which understates a splitting where they cross. Here k is in the reciprocal axes of the conventional cell."]}, "run_times": {"this_property": ["r²SCAN+rVV10 single point with band energies (12 atoms, 108 k-points, bands at 125 k-points, spin-polarised): 34 s on 16 vCPUs (AMD EPYC).", "r²SCAN+rVV10 single point, 8 runs (spin-polarised): from 19 s (12 atoms, 96 k-points) to 47 s (24 atoms, 48 k-points) on 16 vCPUs (AMD EPYC), summing to 5.1 min.", "Together these used 90 vCPU-minutes."]}}